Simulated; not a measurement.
{"what": "the O 1s, N 1s and Hf 4f XPS lines at a defect", "defect": "La in place of Hf", "place": "2.9 Å from the electrode's outer plane at interface 1", "stack": "amorphous HfO₂ between TiN(001) electrodes with 5.2 more O per nm²", "series": ["XPS lines: Impurities in place of the oxide's cation at interface 1, in a stack of amorphous HfO₂ between TiN(001) electrodes with 5.2 more O per nm², by the element", "XPS lines: La in place of the oxide's cation at the interface, for amorphous HfO₂ between electrodes, by the electrode"], "model": "The clean cell has 301 atoms and an area of 116 Å², with sides of 10.8 and 10.8 Å. It repeats the electrode and the oxide with no vacuum, so it's a shorted capacitor with two interfaces, whose outer planes of metal are 20.0 Å apart. The electrode is 5 atomic planes of rock-salt TiN(001). It has r²SCAN's lattice. The oxide has 6 O atoms beyond its formula for each interface. So thin a glass lies partly in layers along the electrodes. In r²SCAN this glass's bands lie about 0.3 eV higher in its middle than near its faces, which a charged defect feels. The learned potential PET-MAD melted the oxide and cooled it over 19 ps to its bulk's density, with springs that kept the electrode whole and the layers from mixing. r²SCAN took the lowest of 3 such stacks, tried 14 local disturbances on it (none of the last round lowered it by over 0.06 eV), and relaxed its atoms and period. It is one model, and a real interface has many structures. A barrier comes from a straight line through the oxide's inner potentials, extended towards the metal, though in a glass they can bend. ", "method": "XPS binding energies by ΔSCF in VASP 6.6.1, with plane waves to 420 eV and PAW potentials, in the meta-GGA r²SCAN, the meta-GGA LAK and the GGA PBEsol, each self-consistent. A binding energy is the total energy with one core electron taken from one atom, less the ground state's, with the atoms held. The valence electrons relax about the hole. The hole is spherical and has no spin, and the other core electrons are frozen, so there are no multiplets, spin–orbit splittings, satellites or widths. The structures were relaxed beforehand in our DFT code's r²SCAN. The runs have the one k-point (¼, ¼, 0), 0.2 eV of Gaussian smearing and no spin. The electron goes to the Fermi level, so the cell stays neutral. The hole's periodic images are removed by this study's own model of a Gaussian charge between grounded plates, with the oxide's calculated optical permittivity. The metal's electrons screen the hole, partly on its own atom, whose gain is counted in the bands within about 1 eV of the Fermi level. Holes are made only in the metal and within about 5.5 Å of it, since in so small a cell a further one and its images can pull the oxide's conduction band down to the Fermi level. The defect has the lowest form that a search found near its site, from starts that were built by rule or proposed by learned potentials. It's named as it was built, and its bonds show what it became. Only a few of the added and near atoms have a hole. Most near ones were picked for a bond to an added atom or for the largest change of their potential in our DFT code, so they aren't typical. The Fermi level sets its charge. Its own images are removed by that model too, with the static permittivity and a charge that is fitted to the far atoms' levels. The PAW files are Hf_sv_GW, La, N, O and Ti_sv. Where mixing didn't settle, a run went on by direct minimisation, and any error from FEXCP is that first try's.", "known_errors": "Against measurements, this study's HSE06 values (r²SCAN's at metals) were off on average by 0.32 eV (28.4%) in 55 shifts of atoms at interfaces or defects (with the right sign in 50 of the 51 of 0.3 eV or more), 0.33 eV (12.1%) in 16 shifts between layers (with the right sign in 16 of the 16 of 0.3 eV or more) and 0.42 eV (42% of a typical shift of 1 eV) in 38 lines counted from another element's or from a metal's Fermi level. Our marks are 25% with nine right signs in ten for each of the first two groups, and 0.5 eV for the third. By those, the first misses. Without GeO₂'s values, whose miss led us to change Ge's PAW file, the first group was 0.29 eV (26.6%) off, and the first misses. 49 more measured values have no calculated one. A measured peak's assignment to a bonding is itself often inferred, and some were measured on another shell, as Ga's and Ge's 3d. Of the shifts in the first two groups, O's 12 were 0.50 eV (32.1%) off. As a test of the frozen core, HSE06's shifts between gas molecules were set against all-electron ΔSCF in PySCF: O 1s was, on average over 15 shifts, 0.02 eV (1%) off; N 1s was, on average over 5 shifts, 0.07 eV (2%) off; Hf 4f was, on average over 3 shifts, 0.29 eV (21%) too large. The oxide's binding energies include this model's interface dipole, and are probably too high: against 18 measurements, such stacks' barriers for electrons in our DFT code's HSE06 were 0.8 eV off on average (25%) with oxidised interfaces and 1.3 eV (42%) with stoichiometric ones, mostly too low. In r²SCAN, in two stacks on Ru, a 4 × 4 mesh of k-points lowered the metal's line by 0.12 to 0.13 eV, which can be most of a metal atom's shift, and six of the oxide's by up to 0.06 eV (6% of a shift of 1 eV). In four stacks, twice the area moved eight of the oxide's lines by −0.07 to +0.12 eV. It raised most those whose hole draws part of an electron into the oxide, as happens where the barrier is low. ", "notes": ["With the defect, O286 lies 1.4 Å from its own site in the clean stack; 9 bonds beyond the defect's own atoms have formed or broken, so the changes include a rearrangement of the stack.", "In r²SCAN this glass's bands lie about 0.3 eV higher in its middle than near its faces, which a charged defect feels. ", "No hole was made on La, as in tests that pulled its empty 4f shell under the filled levels, and didn't converge."], "conventions": "A shift is positive where the binding energy is higher, and counts from a layer's mean line in the clean stack: O 1s and Hf 4f from that of the amorphous HfO₂ and N 1s from that of the electrode. A mean line is that of the layer's regular inner atoms, with their mean initial state and the mean screening of up to three of them. In the oxide they are those 3 to 5.5 Å from the metal, which screens them more than it would a thick film, and so unevenly that this zero is uncertain by a few tenths of an eV. A shift's initial-state part is that of the core's Kohn–Sham level in the ground state, and its final-state part is the rest, which comes from how the hole is screened. Each binding energy is calculated as a difference from the same line in a gas, and put on an absolute scale by the measured O 1s at 539.9 eV in H₂O (as given in Huang, J. Chem. Theory Comput., 20, 7990, 2024) and N 1s at 405.56 eV in NH₃ (as given in Huang, J. Chem. Theory Comput., 20, 7990, 2024). A shift uses no measured value. Bader charges are our DFT code's, in r²SCAN, without the hole. Atoms keep their numbers in the clean stack. A depth counts from the plane that divides two layers, which an interface's own atoms can lie on either side of. Added atoms follow the last. A change is an atom's binding energy with the defect, less its own in the clean stack. Places in Å count from the defect's centre, with z across the layers.", "mean_lines_of_the_clean_stack": [{"line": "N 1s", "layer": "electrode", "inner_atoms": 13, "of_which_a_hole_counts_in_the_mean": 1, "shift_eV": "the zero", "N 1s binding energy from the Fermi level, eV": {"r²SCAN": 397.29, "LAK": 397.24, "PBEsol": 397.5}, "standard_deviation_of_their_initial_state_shifts_in_PBEsol_eV": 0.02}, {"line": "Hf 4f", "layer": "amorphous HfO₂", "inner_atoms": 15, "of_which_a_hole_counts_in_the_mean": 3, "shift_eV": "the zero", "Hf 4f binding energy from the Fermi level, less that of gaseous HfF₄ from the vacuum, eV": {"r²SCAN": -8.79, "LAK": -8.65, "PBEsol": -8.79}, "standard_deviation_of_their_initial_state_shifts_in_PBEsol_eV": 0.24, "part of the line that is screening by the other layers, in the continuum model, eV": -0.33}, {"line": "O 1s", "layer": "amorphous HfO₂", "inner_atoms": 31, "of_which_a_hole_counts_in_the_mean": 3, "shift_eV": "the zero", "O 1s binding energy from the Fermi level, eV": {"r²SCAN": 530.04, "LAK": 530.01, "PBEsol": 530.18}, "standard_deviation_of_their_initial_state_shifts_in_PBEsol_eV": 0.27, "part of the line that is screening by the other layers, in the continuum model, eV": -0.31}], "the_same_atoms_in_the_clean_stack": [{"atom": "O286", "place": "4.1 Å into the amorphous HfO₂ from the electrode's outer plane at interface 1", "bonds_angstrom": {"Hf191": 1.992, "Hf280": 2.043, "Hf160": 2.146}, "bond_angles_degrees": [101, 108, 112], "bader_charge": -1.29, "O 1s shift, eV": {"r²SCAN": -0.43, "LAK": -0.43, "PBEsol": -0.41}, "parts_of_PBEsol's_shift_eV": {"initial_state": -0.42, "final_state": 0.01}, "O 1s binding energy from the Fermi level, eV": {"r²SCAN": 529.61, "LAK": 529.58, "PBEsol": 529.77}, "its_gain_of_electrons_with_the_hole_in_r²SCAN": 0.0}, {"atom": "N105", "place": "in the electrode's outer plane at interface 1", "bonds_angstrom": {"Ti81": 2.101, "Ti123": 2.127, "Ti130": 2.144, "Ti110": 2.176, "Ti109": 2.176, "Hf191": 2.746}, "bader_charge": -1.73, "N 1s shift, eV": {"r²SCAN": -0.74, "LAK": -0.77, "PBEsol": -0.69}, "parts_of_PBEsol's_shift_eV": {"initial_state": -0.55, "final_state": -0.14}, "N 1s binding energy from the Fermi level, eV": {"r²SCAN": 396.55, "LAK": 396.47, "PBEsol": 396.81}}, {"atom": "Hf266", "place": "3.5 Å into the amorphous HfO₂ from the electrode's outer plane at interface 1", "bonds_angstrom": {"O149": 1.994, "O209": 2.004, "O283": 2.046, "O294": 2.07, "O291": 2.09}, "bader_charge": 2.69, "Hf 4f shift, eV": {"r²SCAN": 0.03, "LAK": 0.02, "PBEsol": 0.04}, "parts_of_PBEsol's_shift_eV": {"initial_state": 0.04, "final_state": 0.0}, "Hf 4f binding energy from the Fermi level, less that of gaseous HfF₄ from the vacuum, eV": {"r²SCAN": -8.76, "LAK": -8.63, "PBEsol": -8.75}, "its_gain_of_electrons_with_the_hole_in_r²SCAN": 0.21}], "with_the_defect": [{"place": "2.9 Å into the amorphous HfO₂ from the electrode's outer plane at interface 1", "new_bonds_angstrom": {"N105–La302": 2.98, "O152–Hf256": 2.52, "Hf154–O286": 2.18, "Hf160–O244": 2.81, "Hf160–O252": 2.08, "Hf176–O292": 2.18, "O213–La302": 2.64, "O220–La302": 2.45, "O230–La302": 2.59, "O268–La302": 2.43, "O275–La302": 2.27, "O283–La302": 2.35, "O286–La302": 3.04, "O291–La302": 2.52}, "broken_bonds_angstrom": {"O149–Hf154": 3.66, "O152–Hf218": 3.16, "Hf160–O230": 3.39, "Hf160–O275": 3.57}, "atoms_with_a_hole": [{"atom": "O286", "which": "bonded to the added La", "place": "4.8 Å into the amorphous HfO₂ from the electrode's outer plane at interface 1", "bonds_angstrom": {"Hf280": 2.128, "Hf160": 2.171, "Hf154": 2.178, "La302": 3.04}, "bader_charge": -1.39, "O 1s shift, eV": {"r²SCAN": 0.2, "LAK": 0.22, "PBEsol": 0.15}, "parts_of_PBEsol's_shift_eV": {"initial_state": 0.22, "final_state": -0.07}, "O 1s binding energy from the Fermi level, eV": {"r²SCAN": 530.24, "LAK": 530.23, "PBEsol": 530.33}, "its_gain_of_electrons_with_the_hole_in_r²SCAN": 0.0, "change_eV": {"r²SCAN": 0.63, "LAK": 0.65, "PBEsol": 0.56}, "parts_of_PBEsol's_change_eV": {"initial_state": 0.64, "final_state": -0.08}}, {"atom": "N105", "which": "bonded to the added La", "place": "in the electrode's outer plane at interface 1", "bonds_angstrom": {"Ti81": 2.118, "Ti123": 2.137, "Ti109": 2.159, "Ti130": 2.16, "Ti110": 2.177, "La302": 2.979}, "bader_charge": -1.72, "N 1s shift, eV": {"r²SCAN": -0.8, "LAK": -0.83, "PBEsol": -0.75}, "parts_of_PBEsol's_shift_eV": {"initial_state": -0.63, "final_state": -0.12}, "N 1s binding energy from the Fermi level, eV": {"r²SCAN": 396.49, "LAK": 396.41, "PBEsol": 396.75}, "change_eV": {"r²SCAN": -0.06, "LAK": -0.06, "PBEsol": -0.06}, "parts_of_PBEsol's_change_eV": {"initial_state": -0.08, "final_state": 0.02}}, {"atom": "Hf266", "which": "3.5 Å from the defect's centre", "place": "3.4 Å into the amorphous HfO₂ from the electrode's outer plane at interface 1", "bonds_angstrom": {"O149": 1.891, "O283": 1.94, "O209": 2.057, "O291": 2.06, "O294": 2.122}, "bader_charge": 2.66, "Hf 4f shift, eV": {"r²SCAN": -0.77, "LAK": -0.8, "PBEsol": -0.71}, "parts_of_PBEsol's_shift_eV": {"initial_state": -0.81, "final_state": 0.1}, "Hf 4f binding energy from the Fermi level, less that of gaseous HfF₄ from the vacuum, eV": {"r²SCAN": -9.56, "LAK": -9.45, "PBEsol": -9.5}, "its_gain_of_electrons_with_the_hole_in_r²SCAN": 0.04, "change_eV": {"r²SCAN": -0.81, "LAK": -0.82, "PBEsol": -0.75}, "parts_of_PBEsol's_change_eV": {"initial_state": -0.84, "final_state": 0.09}}], "near_atoms_angstrom": {"La302": [0.0, 0.0, 0.0], "O275": [0.26, -1.98, -1.06], "O283": [1.03, 1.73, 1.21], "O268": [-1.79, 0.92, 1.37], "O220": [2.13, 0.57, -1.06], "O291": [-0.46, 2.27, -0.99], "O230": [-2.4, -0.14, -0.97], "O213": [2.16, -0.63, 1.38], "N105": [-0.21, 0.21, -2.96], "O286": [-1.07, -2.11, 1.91], "Ti109": [0.21, -1.89, -2.76], "Hf280": [-1.79, -0.35, 2.85], "O196": [0.08, 0.23, 3.39], "Hf266": [0.36, 3.41, 0.51], "Ti130": [1.91, 0.63, -2.89], "Ti110": [-2.34, -0.19, -2.76], "Ti123": [-0.61, 2.3, -2.77]}, "PBEsol's initial-state changes of the near atoms' lines, with no hole, eV": {"O275 1s": -0.43, "O283 1s": -0.37, "O268 1s": -0.03, "O220 1s": -0.16, "O291 1s": -0.16, "O230 1s": -0.27, "O213 1s": 0.14, "N105 1s": -0.08, "O286 1s": 0.64, "Ti109 2p": -0.62, "Hf280 4f": 0.11, "O196 1s": 0.06, "Hf266 4f": -0.84, "Ti130 2p": -0.04, "Ti110 2p": -0.17, "Ti123 2p": -0.07}}], "agreement_of_the_functionals_on_the_changes": {"margin": 0.1, "all methods": {"on_each_atom's_sign": {"agree": 2, "disagree": 0, "too_close_to_tell": 1}, "on_each_pair's_order": {"agree": 3, "disagree": 0}}, "LAK against r²SCAN": {"on_each_atom's_sign": {"agree": 2, "disagree": 0, "too_close_to_tell": 1}, "on_each_pair's_order": {"agree": 3, "disagree": 0}, "mean_difference": 0.00333, "mean_absolute_difference_as_percent_of_the_mean_size": 2.0, "mean_absolute_difference_in_changes_between_atoms_as_percent_of_their_mean_size": 2.1}, "PBEsol against r²SCAN": {"on_each_atom's_sign": {"agree": 2, "disagree": 0, "too_close_to_tell": 1}, "on_each_pair's_order": {"agree": 3, "disagree": 0}, "mean_difference": -0.00333, "mean_absolute_difference_as_percent_of_the_mean_size": 8.7, "mean_absolute_difference_in_changes_between_atoms_as_percent_of_their_mean_size": 9.0}}, "median minutes for one hole on 32 CPUs, with each functional starting from the last one's orbitals": {"PBEsol": 15.2, "r²SCAN": 11.3, "LAK": 10.0}, "run_times": ["single points of the ground state in VASP, in PBEsol, then r²SCAN, then LAK, 2 runs (301 atoms): 3,814 to 4,466 s each on 32 vCPUs (AMD EPYC).", "single points with a core hole in VASP, in PBEsol, then r²SCAN, then LAK, 12 runs (301 atoms): 1,658 to 2,928 s each on 32 vCPUs (AMD EPYC, Intel Xeon)."]}